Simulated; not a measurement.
{"formula": "LaNi2Zn9", "space_group": "I4_1/amd", "property": "orbital make-up of the electronic states", "method": {"name": "r²SCAN, with Löwdin's projections of the states", "program": "our DFT code", "known_error": "In our tests on 61 crystals, our DFT code and VASP agreed within 0.05 eV on a centre and 1 point on a share nine times in ten, but another choice of orbitals often changes a share by 10 to 60% of itself, and typically moves a centre by 0.1 eV, or by 0.3 for an early metal's d and 0.7 for a metal's p."}, "notes": ["Our DFT code projects the states on free atoms' orbitals, made orthogonal by Löwdin's method, and our own script averages over energy, so counts and shares are approximate.", "A shell's centre is the mean energy of the middle 80% of its filled states, over all its element's atoms, and its marks are the means around their 10% and 90% points. Its count includes its share of the bonds, so a formally empty shell has one too.", "In our tests against measurement (in arXiv:1505.05245 and arXiv:2007.11150), r²SCAN put the d states of Zn and Cd 1.6 to 3.2 eV too high.", "Energies are from the Fermi level, and states are counted down to −12 eV, or −17 for La 5d and Zn 3d. A shell may have gaps between its marks, so its centre is a mean and needn't be a level. Weight in a distant band can pull a mark far out, and the centre too.", "Densities of states are of both spins, and are converged to about 5%, except beside narrow peaks and in dips. Those at the Fermi level are averaged over about 0.1 eV, so beside a steep edge they take in its tail.", "The d shell of La is wide enough to take in part of the neighbours' states, so its weight in the filled states and at the Fermi level can be too high.", "The f shell of La is empty in the free atom, so its count is mixed in from other states, and its weight in the filled states and at the Fermi level depends much on the projection."], "caution": "Some of these results are doubtful; see the notes after them.", "structure": {"origin_choice": 2, "cell": {"a": 10.347, "c": 6.727}, "sites": [["La", "4a", 0, 0.75, 0.125], ["Ni", "8d", 0, 0, 0.5], ["Zn", "4b", 0, 0.25, 0.375], ["Zn", "32i", 0.1231, 0.0456, 0.1917]], "relaxed_in": "r²SCAN", "starting_structure": "a calculated one from the Alexandria database"}, "values": {"filled_shells": {"La 5d": {"electrons_per_atom": 3.1, "centre_eV": -2.23, "lower_mark_eV": -6.5, "upper_mark_eV": -0.3}, "La 4f": {"electrons_per_atom": 0.2, "centre_eV": -1.46, "lower_mark_eV": -5.5, "upper_mark_eV": -0.1}, "Ni 3d": {"electrons_per_atom": 9.1, "centre_eV": -1.67, "lower_mark_eV": -2.9, "upper_mark_eV": -0.8}, "Zn 3d": {"electrons_per_atom": 10.0, "centre_eV": -7.43, "lower_mark_eV": -8.1, "upper_mark_eV": -6.9}}, "states_at_the_fermi_level_per_eV_per_atom": 0.58, "mean_states_per_eV_per_atom_in_ranges_from_the_fermi_level": {"−1.5 to 0 eV": 0.69, "−0.3 to 0 eV": 0.59, "0 to 0.3 eV": 0.38, "0 to 1.5 eV": 0.27}, "shares_at_the_fermi_level_percent": {"Ni 3d": 24, "La 5d": 16, "La 4f": 2, "Zn 3d": 1, "the rest": 56}, "states_at_the_fermi_level_per_eV_per_atom_of_its_element": {"La 5d": 1.13, "La 4f": 0.16, "Ni 3d": 0.85, "Zn 3d": 0.011}}, "ground_state": {"method": "r²SCAN", "program": "our DFT code", "energy_above_hull_meV_per_atom": 0, "magnetic_order": "none"}, "notes_on_the_results": {"notes": ["Within 1.5 eV of the Fermi level the density of states, per eV and atom and averaged over about 0.1 eV, is highest (1.48) at the lower end of that range. Within 1.5 eV of the Fermi level it is lowest (0.21) at +1.05 eV.", "The rest of the states lies in shells that aren't named, such as most elements' outer s, or in no orbital, as between the atoms. At the Fermi level it is so large that the named shells are a poor description. Most metals' empty p shells aren't projected on, so their neighbours' counts and shares take in part of that weight."]}, "run_times": {"this_property": ["Our DFT code, r²SCAN single point with density of states (24 atoms, 7×7×7 k-mesh, 12×12×12 k-mesh for the density of states): 82 s on 16 vCPUs (AMD EPYC)."]}}